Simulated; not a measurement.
{"material": "amorphous SiO₂/largely crystalline HfO₂ with an oxide layer of 50% Ba and 50% Mg", "family": "dipole layers between amorphous silica and largely crystalline hafnia", "design": {"dopant": "Ba", "codopant": "Mg", "share": 50}, "added_cations_1e14_per_cm2": {"Ba": 3.63, "Mg": 3.63}, "method": "Learned potentials made this structure. NEP89 quenched the two films, and PET-MAD relaxed them, and then, with every mass set to 25 u, melted the middle of the stack at 5000 K, held it at 3200 K for 4.5 ps, cooled it to 1400 K in 9 ps and then to 100 K, and relaxed it. r²SCAN at 500 eV (PAW, Γ point, dipole correction) then relaxed it for up to 12 steps, towards 0.12 eV/Å. Atoms tagged 0 stayed where the potentials put them, and those tagged 2 moved as one body. The undoped stacks' and crystalline oxides' values were calculated beforehand in the DFT code, with the same PAW files. A threshold shift is the vacuum step of a blank, which is the same stack with a layer of HfO₂, less this stack's.", "check_against_measurements": "This method missed its check: for six elements, differences between mean shifts were 0.32 V off, where 0.25 was allowed and predicting no change gives 0.44. That supports a large change's direction, and not its size. The other quantities are unchecked. No measured shift was compared for Ba.", "limits": "There is no silicon channel, gate metal or fixed charge, and the layer was put at the interface by hand. The potentials have no explicit long-range electrostatics. PET-MAD's energies favour large dipoles more than r²SCAN's do, so it probably exaggerates differences between layers. The slab's free faces can set its gap. The melt's height is fixed by an assumed volume for each oxide, which the added thickness mostly repeats.", "note": "This is one small glass. Its step scatters from glass to glass by 0.6 to 1.2 V, depending on the layer, so only the mean of many is a prediction. A state's shares are as the DFT code divides it among the atoms, and another division would give other shares.", "zero_of_the_shifts": "The blank only adds HfO₂ to HfO₂, which should shift nothing, yet its vacuum step lies 0.26 ± 0.05 V from that of the stack with no layer, for an unknown cause. So the zero of these shifts is unsure by about that much, and those from the blank were mostly more negative than the measured ones.", "threshold_shift_of_all_cells_V": {"mean": -0.983, "standard_error": 0.074, "cells": 128, "mean_from_the_stack_with_no_layer": -0.718}, "r2SCAN": {"vacuum_step_hafnia_less_silica_eV": -0.377, "slab_gap_eV": 3.877, "highest_filled_state_shares": {"O": 0.95, "Si": 0.0, "Hf": 0.03, "Ba": 0.01, "Mg": 0.01}, "lowest_empty_state_shares": {"O": 0.4, "Si": 0.0, "Hf": 0.57, "Ba": 0.02, "Mg": 0.0}, "threshold_shift_V": -1.25, "largest_force_left_eV_per_angstrom": 0.103, "dopants": {"Ba": {"effective_coordination_number": 7.51, "oxygen_bond_angstrom": 2.801, "share_of_its_oxygens_on_Si": 0.42, "share_of_its_oxygens_on_Hf": 0.58}, "Mg": {"effective_coordination_number": 4.33, "oxygen_bond_angstrom": 2.049, "share_of_its_oxygens_on_Si": 0.53, "share_of_its_oxygens_on_Hf": 0.53}}, "Si_O_Si_bridges": 45, "oxygens_on_one_Si": 7, "O_O_bonds": 0}, "structure_from_the_learned_potentials": {"cell_angstrom": [10.5, 10.5, 29.0], "elements": "O O O Si O Si Si Si O O O O O O Si O Si Si O O O O O O Si O Si O O Si Si Si O Si O O O Si Si O O O O O O O O Si O O O Si O Si O O O O O O Si O Si O Si O Si O Si O Si O O O O O O O Hf O O O O O O Hf Hf Hf O Hf O Hf O O Hf O O O O O O O O O O Hf O O Hf O O O O Hf O Hf Hf O O O O Hf O Hf O O Hf O O O Hf Hf O O Hf Hf Hf Hf O Hf Hf O O Hf Ba O O O O Mg Mg O O Ba O Mg Ba Mg Ba O", "tags": "1010001111111110011110001100010101011111001110111010111000000010011100001121121121221222111112221212112112221122111122222121122111112122222122211111111111111111", "positions_angstrom": [[4.99, 7.543, 11.736], [4.009, 0.845, 5.829], [1.045, 1.882, 12.263], [4.506, 9.771, 5.944], [3.148, 3.468, 6.296], [2.521, 4.906, 6.892], [3.65, 4.927, 9.831], [9.018, 2.98, 9.322], [5.106, 10.066, 12.338], [1.334, 7.083, 12.626], [6.996, 1.418, 12.4], [7.533, 9.763, 11.769], [2.567, 5.686, 10.772], [5.275, 0.737, 14.927], [3.952, 1.532, 14.44], [4.399, 2.02, 8.189], [7.486, 9.611, 6.135], [4.056, 1.89, 9.826], [4.303, 3.077, 14.133], [2.883, 0.907, 10.522], [6.543, 8.577, 13.91], [7.993, 0.663, 5.994], [10.472, 0.589, 6.378], [8.596, 8.468, 5.721], [6.177, 0.23, 11.278], [7.353, 7.089, 11.008], [9.773, 7.464, 6.277], [3.448, 8.718, 5.232], [9.188, 4.302, 8.406], [2.13, 0.706, 11.966], [3.411, 1.947, 6.891], [5.126, 8.592, 13.006], [0.634, 7.739, 5.387], [0.067, 3.087, 11.829], [2.069, 1.305, 7.549], [1.339, 9.743, 12.141], [2.953, 5.144, 13.424], [8.252, 8.455, 11.214], [1.955, 5.585, 12.283], [7.769, 3.034, 10.348], [2.666, 6.396, 6.184], [0.243, 10.16, 8.774], [0.785, 8.025, 10.209], [3.536, 3.372, 10.237], [0.645, 4.563, 12.24], [9.349, 5.873, 6.204], [5.936, 9.777, 9.89], [0.671, 8.294, 11.793], [8.827, 8.813, 9.774], [8.902, 1.745, 8.272], [5.416, 1.549, 10.588], [9.834, 4.478, 6.917], [5.145, 5.419, 10.317], [7.551, 2.912, 11.98], [10.363, 2.912, 10.232], [1.863, 9.152, 7.073], [10.144, 7.732, 7.853], [6.03, 9.548, 5.362], [9.42, 3.087, 6.112], [0.948, 4.583, 7.066], [9.185, 1.55, 6.672], [3.348, 5.159, 8.25], [5.799, 6.91, 10.458], [7.209, 9.273, 7.698], [2.166, 7.961, 5.958], [6.728, 4.074, 12.687], [10.272, 8.671, 9.122], [9.118, 3.027, 12.577], [1.078, 0.036, 7.434], [4.611, 9.432, 7.541], [5.838, 8.989, 8.496], [5.655, 7.423, 8.884], [1.914, 0.483, 18.167], [5.724, 6.047, 18.118], [1.667, 4.272, 23.715], [4.564, 8.313, 16.882], [8.207, 7.637, 19.117], [4.106, 0.763, 23.765], [9.416, 7.667, 17.27], [10.172, 2.204, 17.852], [1.702, 2.526, 21.758], [10.108, 9.509, 17.657], [1.666, 0.772, 23.712], [6.919, 7.767, 23.716], [0.515, 0.629, 20.212], [5.544, 4.266, 22.242], [0.296, 4.269, 22.24], [8.212, 6.015, 23.34], [0.643, 4.161, 19.856], [8.869, 0.553, 17.382], [7.847, 7.472, 16.096], [4.36, 4.303, 18.381], [5.838, 0.694, 20.067], [4.109, 4.265, 23.766], [5.544, 0.764, 22.243], [9.357, 0.768, 23.768], [3.458, 4.959, 16.739], [1.704, 9.517, 21.758], [0.279, 7.369, 15.796], [9.36, 4.267, 23.765], [8.202, 0.908, 15.584], [0.491, 7.797, 20.167], [9.675, 2.52, 21.95], [3.46, 9.197, 19.495], [8.581, 4.573, 16.116], [8.21, 9.515, 23.341], [9.68, 9.52, 21.952], [4.427, 2.515, 21.952], [7.118, 9.596, 19.631], [8.25, 0.994, 19.324], [6.954, 6.018, 21.756], [9.678, 6.018, 21.946], [10.384, 6.035, 18.115], [7.0, 2.602, 19.627], [5.769, 7.883, 20.041], [1.355, 6.07, 19.619], [8.209, 2.517, 23.342], [4.429, 9.514, 21.95], [6.955, 9.512, 21.759], [6.919, 4.269, 23.712], [1.668, 7.766, 23.709], [9.868, 4.178, 17.434], [1.705, 6.014, 21.753], [5.888, 7.479, 15.559], [0.91, 4.324, 16.185], [4.429, 6.015, 21.949], [0.293, 0.771, 22.242], [3.088, 0.743, 13.264], [2.077, 7.496, 18.087], [8.165, 4.281, 19.1], [1.524, 9.477, 19.442], [1.286, 2.176, 19.226], [9.36, 7.765, 23.762], [7.179, 9.862, 17.704], [0.296, 7.766, 22.237], [5.547, 7.764, 22.242], [2.96, 6.014, 23.338], [2.959, 2.516, 23.341], [4.109, 7.764, 23.766], [7.091, 6.008, 19.574], [2.96, 9.514, 23.34], [6.952, 2.515, 21.759], [6.916, 0.766, 23.712], [4.148, 7.533, 18.645], [6.65, 3.188, 15.456], [5.829, 5.77, 14.722], [3.34, 5.761, 19.443], [5.865, 2.835, 17.976], [4.109, 8.212, 14.18], [4.914, 4.755, 13.296], [2.66, 3.712, 15.384], [9.559, 8.172, 12.196], [5.739, 4.287, 20.154], [2.128, 9.328, 15.425], [3.114, 2.843, 18.866], [1.642, 6.112, 16.584], [4.431, 0.615, 17.697], [7.013, 0.12, 14.14], [8.964, 5.961, 14.048], [2.886, 1.655, 15.66]]}, "structure_after_r2SCAN": {"cell_angstrom": [10.5, 10.5, 29.0], "elements": "O O O Si O Si Si Si O O O O O O Si O Si Si O O O O O O Si O Si O O Si Si Si O Si O O O Si Si O O O O O O O O Si O O O Si O Si O O O O O O Si O Si O Si O Si O Si O Si O O O O O O O Hf O O O O O O Hf Hf Hf O Hf O Hf O O Hf O O O O O O O O O O Hf O O Hf O O O O Hf O Hf Hf O O O O Hf O Hf O O Hf O O O Hf Hf O O Hf Hf Hf Hf O Hf Hf O O Hf Ba O O O O Mg Mg O O Ba O Mg Ba Mg Ba O", "tags": "1010001111111110011110001100010101011111001110111010111000000010011100001121121121221222111112221212112112221122111122222121122111112122222122211111111111111111", "positions_angstrom": [[4.912, 7.5, 11.629], [4.009, 0.845, 5.829], [1.069, 1.899, 12.249], [4.506, 9.771, 5.944], [3.148, 3.468, 6.296], [2.521, 4.906, 6.892], [3.642, 4.895, 9.822], [9.019, 2.975, 9.304], [5.112, 9.988, 12.29], [1.36, 7.075, 12.581], [6.991, 1.384, 12.313], [7.524, 9.716, 11.789], [2.574, 5.668, 10.756], [5.279, 0.57, 14.77], [3.94, 1.333, 14.285], [4.399, 2.02, 8.189], [7.486, 9.611, 6.135], [4.008, 1.864, 9.813], [4.257, 2.862, 13.871], [2.812, 0.872, 10.444], [6.49, 8.379, 13.783], [7.993, 0.663, 5.994], [10.472, 0.589, 6.378], [8.596, 8.468, 5.721], [6.162, 0.208, 11.258], [7.329, 7.043, 10.989], [9.773, 7.464, 6.277], [3.448, 8.718, 5.232], [9.188, 4.302, 8.406], [2.061, 0.65, 11.889], [3.411, 1.947, 6.891], [5.058, 8.499, 12.931], [0.634, 7.739, 5.387], [0.059, 3.068, 11.793], [2.069, 1.305, 7.549], [1.185, 9.743, 12.02], [2.885, 5.038, 13.391], [8.224, 8.41, 11.204], [1.925, 5.557, 12.249], [7.744, 3.017, 10.279], [2.666, 6.396, 6.184], [0.243, 10.16, 8.774], [0.756, 7.958, 10.166], [3.49, 3.345, 10.226], [0.594, 4.569, 12.156], [9.349, 5.873, 6.204], [5.974, 9.79, 9.864], [0.629, 8.239, 11.748], [8.808, 8.809, 9.774], [8.902, 1.745, 8.272], [5.346, 1.511, 10.594], [9.834, 4.478, 6.917], [5.154, 5.357, 10.263], [7.536, 2.873, 11.898], [10.362, 2.866, 10.2], [1.863, 9.152, 7.073], [10.144, 7.732, 7.853], [6.03, 9.548, 5.362], [9.42, 3.087, 6.112], [0.948, 4.583, 7.066], [9.185, 1.55, 6.672], [3.348, 5.159, 8.25], [5.782, 6.854, 10.424], [7.209, 9.273, 7.698], [2.166, 7.961, 5.958], [6.7, 4.034, 12.575], [10.251, 8.672, 9.121], [9.096, 2.992, 12.51], [1.078, 0.036, 7.434], [4.611, 9.432, 7.541], [5.838, 8.989, 8.496], [5.655, 7.423, 8.884], [1.876, 0.135, 17.874], [5.679, 5.752, 17.821], [1.599, 3.943, 23.413], [4.528, 8.102, 16.719], [8.159, 7.326, 18.859], [4.038, 0.434, 23.463], [9.385, 7.371, 17.023], [10.15, 1.887, 17.557], [1.634, 2.196, 21.456], [10.107, 9.213, 17.363], [1.598, 0.443, 23.41], [6.851, 7.437, 23.414], [0.453, 0.305, 19.907], [5.476, 3.937, 21.94], [0.228, 3.94, 21.938], [8.144, 5.686, 23.038], [0.583, 3.828, 19.518], [8.854, 0.253, 17.132], [7.809, 7.203, 15.878], [4.302, 3.985, 18.101], [5.791, 0.373, 19.775], [4.041, 3.936, 23.464], [5.476, 0.435, 21.941], [9.289, 0.439, 23.466], [3.406, 4.702, 16.495], [1.636, 9.188, 21.456], [0.197, 7.097, 15.521], [9.292, 3.938, 23.463], [8.232, 0.663, 15.342], [0.428, 7.468, 19.865], [9.607, 2.191, 21.648], [3.392, 8.856, 19.257], [8.546, 4.32, 15.886], [8.142, 9.186, 23.039], [9.612, 9.191, 21.65], [4.359, 2.186, 21.65], [7.079, 9.266, 19.348], [8.202, 0.692, 19.05], [6.886, 5.688, 21.454], [9.61, 5.688, 21.644], [10.333, 5.735, 17.836], [6.944, 2.289, 19.342], [5.72, 7.551, 19.757], [1.305, 5.74, 19.321], [8.141, 2.188, 23.04], [4.361, 9.185, 21.648], [6.887, 9.182, 21.457], [6.85, 3.94, 23.41], [1.6, 7.437, 23.407], [9.845, 3.88, 17.173], [1.637, 5.685, 21.451], [5.846, 7.264, 15.428], [0.868, 4.045, 15.922], [4.361, 5.686, 21.647], [0.225, 0.441, 21.94], [3.036, 0.532, 13.153], [2.027, 7.182, 17.796], [8.111, 3.962, 18.826], [1.467, 9.144, 19.179], [1.243, 1.844, 18.927], [9.292, 7.436, 23.46], [7.169, 9.547, 17.419], [0.228, 7.437, 21.935], [5.479, 7.435, 21.94], [2.892, 5.685, 23.036], [2.891, 2.187, 23.039], [4.041, 7.435, 23.464], [7.034, 5.688, 19.285], [2.892, 9.184, 23.038], [6.884, 2.186, 21.458], [6.848, 0.436, 23.41], [4.082, 7.211, 18.4], [6.625, 2.955, 15.237], [5.761, 5.574, 14.587], [3.284, 5.425, 19.179], [5.822, 2.531, 17.689], [4.023, 8.108, 14.07], [4.841, 4.6, 13.182], [2.613, 3.487, 15.135], [9.53, 8.076, 12.162], [5.677, 3.976, 19.854], [1.943, 9.167, 15.348], [3.074, 2.521, 18.587], [1.597, 5.849, 16.259], [4.402, 0.306, 17.472], [7.013, -0.1, 13.974], [8.802, 5.782, 13.829], [2.894, 1.484, 15.511]]}, "run_times": ["melt and quench of 2 cells with the learned potential PET-MAD, 64 runs (160 atoms): 2,010 to 4,848 s each on 4 vCPUs (AMD EPYC, Intel Xeon).", "r²SCAN relaxation, 128 runs (160 atoms): 110 to 1,041 s each on 16 vCPUs (AMD EPYC, Intel Xeon).", "HSE06 single point, 4 runs (160 atoms): 398 to 559 s each on 16 vCPUs (AMD EPYC)."]}